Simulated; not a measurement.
{"material": "amorphous Ba₀.₈Ti₀.₂O₁.₂ on 4H-SiC", "family": "amorphous insulators on GaN and silicon carbide", "design": {"channel": "4H-SiC", "host": "Ba", "guest": "Ti", "share": 0.2, "nitrogen": 0}, "what": "one periodic stack of amorphous Ba₀.₈Ti₀.₂O₁.₂ and 4H-SiC(0001), with two interfaces", "formula": "Ba32Ti8C120H24O60Si120", "method": "Quenched from the melt with the learned potential PET-MAD, and partly relaxed in r²SCAN with the channel's inner planes held. The barriers use this stack's line-up, HSE06 edges for the channel, and dielectric-dependent PBE0 edges for the vibrating glass. The channel is two mirrored halves, whose backs are capped with hydrogen and face each other across a gap.", "check_against_measurements": {"summary": "Barriers for holes were compared with 18 photoemission values from three groups, mostly of simple oxides on GaN. A change of insulator within one group's values was 0.63 eV off, against 1.03 eV for predicting no change, but among the metal oxides alone it was hardly better than predicting no change. Barriers for electrons failed the same check (1.6 eV off, no better than no change), and oxynitrides, the interface's own dipole and the other properties are unchecked.", "properties": {"barrier for holes": {"bar": "missed, with an error in a change of 0.63 eV, where 0.5 was allowed and predicting no change gives 1.03", "least_change_taken_as_resolved": "0.65 eV"}}, "failed": {"barrier for electrons": "an error in a change of 1.63 eV, against a bar of 0.50 and 1.60 for predicting no change"}}, "known_limit": "Against 12 measured cases on GaN and SiC, ten of this method's conduction edges were within about 0.8 eV, as often high as low. MgO's was about 3 eV too low, and that of an oxide of Al and Ti 1.5 eV too high. So a change in the barrier for electrons between insulators was no better than predicting none.", "caveats": ["By our own rule, a cell is partly crystallised if its cations' strongest Bragg peak is over half a perfect crystal's. Glassy ones have 0.15 to 0.4 of it, and some lie between.", "The hybrid's gaps of these glasses can miss those of real films by about 2 eV either way. Silica's is 9.9 eV against a measured 8.9 (Afanas'ev and Stesmans, 2000), and MgO's barriers on GaN are 2.3 eV for holes and 0.1 for electrons, against a measured 1.2 and 2.8 (Supardan and colleagues, 2019)."], "quench_ps": 13.8, "partly_crystallised": false, "strongest_bragg_peak_of_the_cations": 0.235, "barriers_ev": {"electrons": -0.223, "holes": 1.734}, "r2scan_gap_at_one_k_point_ev": 0.853, "largest_force_left_ev_angstrom": 0.134, "structure_from_learned_potential": {"lattice_angstrom": [[9.228, 5.328, 0.0], [-9.228, 5.328, 0.0], [0.0, 0.0, 51.911]], "sites_fractional": [["Si", 0.0056, 0.5015, 0.5286], ["Si", 0.1654, 0.8363, 0.5291], ["Si", 0.9964, 0.0039, 0.528], ["Si", 0.1651, 0.3343, 0.5187], ["Si", 0.3356, 0.6704, 0.5295], ["Si", 0.3298, 0.1658, 0.5296], ["Si", 0.4973, 0.4956, 0.5294], ["Si", 0.6693, 0.8376, 0.5276], ["Si", 0.5005, 0.0054, 0.5287], ["Si", 0.6737, 0.3415, 0.5286], ["Si", 0.8331, 0.6677, 0.5287], ["Si", 0.8286, 0.1672, 0.5265], ["C", 0.1696, 0.6714, 0.5168], ["C", 0.3312, 0.0013, 0.5165], ["C", 0.1657, 0.1666, 0.5154], ["C", 0.3332, 0.5024, 0.5159], ["C", 0.5007, 0.8363, 0.5165], ["C", 0.4986, 0.3314, 0.5168], ["C", 0.6636, 0.6657, 0.5165], ["C", 0.8337, 0.0032, 0.5149], ["C", 0.6658, 0.1703, 0.5155], ["C", 0.8398, 0.5048, 0.5156], ["C", 0.0002, 0.8381, 0.5165], ["C", 0.9972, 0.3327, 0.5147], ["Si", 0.1672, 0.6686, 0.4801], ["Si", 0.3332, 0.0002, 0.48], ["Si", 0.1667, 0.1654, 0.4785], ["Si", 0.3348, 0.5018, 0.4788], ["Si", 0.4998, 0.8341, 0.4799], ["Si", 0.5002, 0.3327, 0.4802], ["Si", 0.6661, 0.6659, 0.48], ["Si", 0.833, 0.9998, 0.479], ["Si", 0.6658, 0.167, 0.4795], ["Si", 0.8345, 0.5012, 0.4797], ["Si", 0.9999, 0.8337, 0.4799], ["Si", 0.9983, 0.3333, 0.4782], ["C", 0.1667, 0.5, 0.4674], ["C", 0.3333, 0.8333, 0.4674], ["C", 0.1667, 1.0, 0.4674], ["C", 0.3333, 0.3333, 0.4674], ["C", 0.5, 0.6667, 0.4674], ["C", 0.5, 0.1667, 0.4674], ["C", 0.6667, 0.5, 0.4674], ["C", 0.8333, 0.8333, 0.4674], ["C", 0.6667, 1.0, 0.4674], ["C", 0.8333, 0.3333, 0.4674], ["C", 0.0, 0.6667, 0.4674], ["C", 0.0, 0.1667, 0.4674], ["Si", 0.1667, 0.5, 0.4309], ["Si", 0.3333, 0.8333, 0.4309], ["Si", 0.1667, 1.0, 0.4309], ["Si", 0.3333, 0.3333, 0.4309], ["Si", 0.5, 0.6667, 0.4309], ["Si", 0.5, 0.1667, 0.4309], ["Si", 0.6667, 0.5, 0.4309], ["Si", 0.8333, 0.8333, 0.4309], ["Si", 0.6667, 1.0, 0.4309], ["Si", 0.8333, 0.3333, 0.4309], ["Si", 0.0, 0.6667, 0.4309], ["Si", 0.0, 0.1667, 0.4309], ["C", 0.1667, 0.6667, 0.4188], ["C", 0.3333, 0.0, 0.4188], ["C", 0.1667, 0.1667, 0.4188], ["C", 0.3333, 0.5, 0.4188], ["C", 0.5, 0.8333, 0.4188], ["C", 0.5, 0.3333, 0.4188], ["C", 0.6667, 0.6667, 0.4188], ["C", 0.8333, 0.0, 0.4188], ["C", 0.6667, 0.1667, 0.4188], ["C", 0.8333, 0.5, 0.4188], ["C", 0.0, 0.8333, 0.4188], ["C", 0.0, 0.3333, 0.4188], ["Si", 0.1667, 0.6667, 0.3824], ["Si", 0.3333, 0.0, 0.3824], ["Si", 0.1667, 0.1667, 0.3824], ["Si", 0.3333, 0.5, 0.3824], ["Si", 0.5, 0.8333, 0.3824], ["Si", 0.5, 0.3333, 0.3824], ["Si", 0.6667, 0.6667, 0.3824], ["Si", 0.8333, 0.0, 0.3824], ["Si", 0.6667, 0.1667, 0.3824], ["Si", 0.8333, 0.5, 0.3824], ["Si", 0.0, 0.8333, 0.3824], ["Si", 0.0, 0.3333, 0.3824], ["C", 1.0, 0.5, 0.3704], ["C", 0.1667, 0.8333, 0.3704], ["C", 0.0, 0.0, 0.3704], ["C", 0.1667, 0.3333, 0.3704], ["C", 0.3333, 0.6667, 0.3704], ["C", 0.3333, 0.1667, 0.3704], ["C", 0.5, 0.5, 0.3704], ["C", 0.6667, 0.8333, 0.3704], ["C", 0.5, 1.0, 0.3704], ["C", 0.6667, 0.3333, 0.3704], ["C", 0.8333, 0.6667, 0.3704], ["C", 0.8333, 0.1667, 0.3704], ["Si", 1.0, 0.5, 0.3339], ["Si", 0.1667, 0.8333, 0.3339], ["Si", 0.0, 0.0, 0.3339], ["Si", 0.1667, 0.3333, 0.3339], ["Si", 0.3333, 0.6667, 0.3339], ["Si", 0.3333, 0.1667, 0.3339], ["Si", 0.5, 0.5, 0.3339], ["Si", 0.6667, 0.8333, 0.3339], ["Si", 0.5, 1.0, 0.3339], ["Si", 0.6667, 0.3333, 0.3339], ["Si", 0.8333, 0.6667, 0.3339], ["Si", 0.8333, 0.1667, 0.3339], ["C", 0.1667, 0.6667, 0.3217], ["C", 0.3333, 0.0, 0.3217], ["C", 0.1667, 0.1667, 0.3217], ["C", 0.3333, 0.5, 0.3217], ["C", 0.5, 0.8333, 0.3217], ["C", 0.5, 0.3333, 0.3217], ["C", 0.6667, 0.6667, 0.3217], ["C", 0.8333, 0.0, 0.3217], ["C", 0.6667, 0.1667, 0.3217], ["C", 0.8333, 0.5, 0.3217], ["C", 0.0, 0.8333, 0.3217], ["C", 0.0, 0.3333, 0.3217], ["H", 0.1667, 0.6667, 0.3011], ["H", 0.3333, 0.0, 0.3011], ["H", 0.1667, 0.1667, 0.3011], ["H", 0.3333, 0.5, 0.3011], ["H", 0.5, 0.8333, 0.3011], ["H", 0.5, 0.3333, 0.3011], ["H", 0.6667, 0.6667, 0.3011], ["H", 0.8333, 0.0, 0.3011], ["H", 0.6667, 0.1667, 0.3011], ["H", 0.8333, 0.5, 0.3011], ["H", 0.0, 0.8333, 0.3011], ["H", 0.0, 0.3333, 0.3011], ["Si", 0.9989, 0.5037, 0.9994], ["Si", 0.167, 0.8314, 0.9983], ["Si", 0.0033, 0.0076, 0.9985], ["Si", 0.1625, 0.3338, 0.0002], ["Si", 0.3322, 0.6687, 0.0005], ["Si", 0.3307, 0.1664, 0.9985], ["Si", 0.4951, 0.497, 0.9975], ["Si", 0.6684, 0.8377, 0.999], ["Si", 0.5005, 0.9966, 0.9987], ["Si", 0.67, 0.3346, 0.9978], ["Si", 0.8291, 0.668, 0.9972], ["Si", 0.831, 0.1671, 0.0119], ["C", 0.1646, 0.6664, 0.0124], ["C", 0.3337, 0.9995, 0.0109], ["C", 0.1673, 0.1695, 0.0122], ["C", 0.3309, 0.4999, 0.0117], ["C", 0.5009, 0.8339, 0.0122], ["C", 0.501, 0.333, 0.0106], ["C", 0.6631, 0.6669, 0.0109], ["C", 0.8352, 0.0012, 0.013], ["C", 0.6633, 0.1661, 0.0127], ["C", 0.8325, 0.5019, 0.011], ["C", 0.0, 0.8363, 0.0103], ["C", 0.9977, 0.3369, 0.0132], ["Si", 0.1661, 0.6672, 0.0484], ["Si", 0.3328, 0.9994, 0.0476], ["Si", 0.1677, 0.1669, 0.0482], ["Si", 0.3339, 0.5, 0.048], ["Si", 0.4996, 0.8328, 0.0483], ["Si", 0.5004, 0.334, 0.0474], ["Si", 0.6653, 0.6659, 0.0474], ["Si", 0.8338, 0.998, 0.0496], ["Si", 0.664, 0.1667, 0.0495], ["Si", 0.8329, 0.5012, 0.0476], ["Si", 0.0005, 0.8339, 0.0473], ["Si", 0.0014, 0.336, 0.0498], ["C", 0.1667, 0.5, 0.0605], ["C", 0.3333, 0.8333, 0.0605], ["C", 0.1667, 1.0, 0.0605], ["C", 0.3333, 0.3333, 0.0605], ["C", 0.5, 0.6667, 0.0605], ["C", 0.5, 0.1667, 0.0605], ["C", 0.6667, 0.5, 0.0605], ["C", 0.8333, 0.8333, 0.0605], ["C", 0.6667, 1.0, 0.0605], ["C", 0.8333, 0.3333, 0.0605], ["C", 0.0, 0.6667, 0.0605], ["C", 0.0, 0.1667, 0.0605], ["Si", 0.1667, 0.5, 0.097], ["Si", 0.3333, 0.8333, 0.097], ["Si", 0.1667, 1.0, 0.097], ["Si", 0.3333, 0.3333, 0.097], ["Si", 0.5, 0.6667, 0.097], ["Si", 0.5, 0.1667, 0.097], ["Si", 0.6667, 0.5, 0.097], ["Si", 0.8333, 0.8333, 0.097], ["Si", 0.6667, 1.0, 0.097], ["Si", 0.8333, 0.3333, 0.097], ["Si", 0.0, 0.6667, 0.097], ["Si", 0.0, 0.1667, 0.097], ["C", 0.1667, 0.6667, 0.1092], ["C", 0.3333, 0.0, 0.1092], ["C", 0.1667, 0.1667, 0.1092], ["C", 0.3333, 0.5, 0.1092], ["C", 0.5, 0.8333, 0.1092], ["C", 0.5, 0.3333, 0.1092], ["C", 0.6667, 0.6667, 0.1092], ["C", 0.8333, 0.0, 0.1092], ["C", 0.6667, 0.1667, 0.1092], ["C", 0.8333, 0.5, 0.1092], ["C", 0.0, 0.8333, 0.1092], ["C", 0.0, 0.3333, 0.1092], ["Si", 0.1667, 0.6667, 0.1455], ["Si", 0.3333, 0.0, 0.1455], ["Si", 0.1667, 0.1667, 0.1455], ["Si", 0.3333, 0.5, 0.1455], ["Si", 0.5, 0.8333, 0.1455], ["Si", 0.5, 0.3333, 0.1455], ["Si", 0.6667, 0.6667, 0.1455], ["Si", 0.8333, 0.0, 0.1455], ["Si", 0.6667, 0.1667, 0.1455], ["Si", 0.8333, 0.5, 0.1455], ["Si", 0.0, 0.8333, 0.1455], ["Si", 0.0, 0.3333, 0.1455], ["C", 1.0, 0.5, 0.1575], ["C", 0.1667, 0.8333, 0.1575], ["C", 0.0, 0.0, 0.1575], ["C", 0.1667, 0.3333, 0.1575], ["C", 0.3333, 0.6667, 0.1575], ["C", 0.3333, 0.1667, 0.1575], ["C", 0.5, 0.5, 0.1575], ["C", 0.6667, 0.8333, 0.1575], ["C", 0.5, 1.0, 0.1575], ["C", 0.6667, 0.3333, 0.1575], ["C", 0.8333, 0.6667, 0.1575], ["C", 0.8333, 0.1667, 0.1575], ["Si", 1.0, 0.5, 0.194], ["Si", 0.1667, 0.8333, 0.194], ["Si", 0.0, 0.0, 0.194], ["Si", 0.1667, 0.3333, 0.194], ["Si", 0.3333, 0.6667, 0.194], ["Si", 0.3333, 0.1667, 0.194], ["Si", 0.5, 0.5, 0.194], ["Si", 0.6667, 0.8333, 0.194], ["Si", 0.5, 1.0, 0.194], ["Si", 0.6667, 0.3333, 0.194], ["Si", 0.8333, 0.6667, 0.194], ["Si", 0.8333, 0.1667, 0.194], ["C", 0.1667, 0.6667, 0.2062], ["C", 0.3333, 0.0, 0.2062], ["C", 0.1667, 0.1667, 0.2062], ["C", 0.3333, 0.5, 0.2062], ["C", 0.5, 0.8333, 0.2062], ["C", 0.5, 0.3333, 0.2062], ["C", 0.6667, 0.6667, 0.2062], ["C", 0.8333, 0.0, 0.2062], ["C", 0.6667, 0.1667, 0.2062], ["C", 0.8333, 0.5, 0.2062], ["C", 0.0, 0.8333, 0.2062], ["C", 0.0, 0.3333, 0.2062], ["H", 0.1667, 0.6667, 0.2268], ["H", 0.3333, 0.0, 0.2268], ["H", 0.1667, 0.1667, 0.2268], ["H", 0.3333, 0.5, 0.2268], ["H", 0.5, 0.8333, 0.2268], ["H", 0.5, 0.3333, 0.2268], ["H", 0.6667, 0.6667, 0.2268], ["H", 0.8333, 0.0, 0.2268], ["H", 0.6667, 0.1667, 0.2268], ["H", 0.8333, 0.5, 0.2268], ["H", 0.0, 0.8333, 0.2268], ["H", 0.0, 0.3333, 0.2268], ["O", 0.1574, 0.842, 0.5618], ["O", 0.8218, 0.6675, 0.9666], ["O", 0.3428, 0.6623, 0.5605], ["Ba", 0.8499, 0.148, 0.8222], ["Ba", 0.8503, 0.1665, 0.9535], ["O", 0.8617, 0.6714, 0.6805], ["O", 0.97, 0.865, 0.6019], ["O", 0.4746, 0.4863, 0.9665], ["O", 0.3283, 0.6799, 0.9692], ["O", 0.368, 0.8008, 0.6804], ["O", 0.234, 0.5506, 0.9246], ["O", 0.0952, 0.0703, 0.8933], ["O", 0.3195, 0.1626, 0.9673], ["Ba", 0.1296, 0.0763, 0.7964], ["Ti", 0.9316, 0.3029, 0.6264], ["O", 0.0105, 0.5027, 0.9676], ["O", 0.9626, 0.1734, 0.604], ["O", 0.8758, 0.4064, 0.7684], ["Ba", 0.743, 0.0975, 0.7414], ["Ba", 0.6066, 0.0668, 0.6746], ["O", 0.8975, 0.2181, 0.6571], ["Ba", 0.536, 0.2256, 0.592], ["Ti", 0.1227, 0.9691, 0.5822], ["O", 0.693, 0.3603, 0.559], ["O", 0.9712, 0.8745, 0.7607], ["Ba", 0.1365, 0.9039, 0.859], ["O", 0.9515, 0.2324, 0.9086], ["O", 0.2598, 0.0346, 0.6092], ["Ba", 0.703, 0.7485, 0.8461], ["Ti", 0.2941, 0.1685, 0.6375], ["Ti", 0.1614, 0.6379, 0.9469], ["Ba", 0.8665, 0.5112, 0.72], ["Ba", 0.5492, 0.2712, 0.8398], ["Ba", 0.3597, 0.5823, 0.6553], ["O", 0.1573, 0.0432, 0.714], ["O", 0.6197, 0.6901, 0.6397], ["O", 0.3087, 0.0835, 0.8292], ["O", 0.8213, 0.0111, 0.8646], ["O", 0.3692, 0.345, 0.6224], ["O", 0.6502, 0.5266, 0.7423], ["Ti", 0.1327, 0.9249, 0.7412], ["Ba", 0.6017, 0.3183, 0.7734], ["O", 0.6871, 0.8677, 0.9685], ["O", 0.687, 0.9594, 0.6042], ["Ba", 0.9457, 0.5796, 0.5917], ["O", 0.0297, 0.4853, 0.5586], ["O", 0.6455, 0.2289, 0.7145], ["Ba", 0.3236, 0.701, 0.7274], ["Ti", 0.8263, 0.0379, 0.5805], ["Ba", 0.4885, 0.1515, 0.939], ["Ba", 0.2127, 0.3809, 0.5826], ["O", 0.8275, 0.1673, 0.558], ["O", 0.1318, 0.0987, 0.6562], ["O", 0.169, 0.8129, 0.9669], ["Ba", 0.6869, 0.7254, 0.7058], ["O", 0.1034, 0.4697, 0.6217], ["Ti", 0.0533, 0.4201, 0.7662], ["O", 0.8352, 0.6716, 0.5594], ["O", 0.9404, 0.8595, 0.8234], ["Ba", 0.2487, 0.5291, 0.8235], ["O", 0.0804, 0.4067, 0.7318], ["O", 0.6302, 0.1514, 0.8092], ["O", 0.5542, 0.8525, 0.755], ["O", 0.6819, 0.3142, 0.9673], ["O", 0.6668, 0.4974, 0.8108], ["O", 0.7882, 0.3448, 0.62], ["Ba", 0.4298, 0.2727, 0.7121], ["O", 0.5209, 0.0041, 0.9679], ["O", 0.4346, 0.176, 0.6581], ["O", 0.0932, 0.6929, 0.9194], ["Ba", 0.6463, 0.4805, 0.654], ["O", 0.9964, 0.0282, 0.9678], ["Ba", 0.4045, 0.8423, 0.5934], ["Ba", 0.0589, 0.5004, 0.8872], ["O", 0.4984, 0.0149, 0.5597], ["O", 0.1831, 0.5976, 0.779], ["Ba", 0.1424, 0.853, 0.6775], ["Ba", 0.5166, 0.6885, 0.9393], ["Ba", 0.6754, 0.7156, 0.7768], ["O", 0.1234, 0.7662, 0.7256], ["O", 0.2901, 0.028, 0.7624], ["Ba", 0.4238, 0.8999, 0.7956], ["O", 0.1276, 0.3278, 0.9701], ["O", 0.4596, 0.4869, 0.6878], ["O", 0.9994, 0.0246, 0.56], ["O", 0.5192, 0.7405, 0.8173], ["Ba", 0.0453, 0.1997, 0.6958], ["Ba", 0.956, 0.6413, 0.8025], ["Ba", 0.9891, 0.846, 0.9368], ["O", 0.7855, 0.0022, 0.7002], ["Ba", 0.8527, 0.9391, 0.6432], ["O", 0.4748, 0.4802, 0.5601], ["Ba", 0.6495, 0.6676, 0.5903], ["Ba", 0.2362, 0.2967, 0.9343], ["O", 0.6937, 0.8637, 0.5586], ["Ti", 0.9835, 0.144, 0.8812], ["O", 0.0642, 0.2912, 0.8566], ["O", 0.1151, 0.6494, 0.8412], ["O", 0.0586, 0.2863, 0.788], ["O", 0.2949, 0.1495, 0.5605]]}, "structure_after_r2scan": {"lattice_angstrom": [[9.228, 5.328, 0.0], [-9.228, 5.328, 0.0], [0.0, 0.0, 51.911]], "sites_fractional": [["Si", 0.0064, 0.4993, 0.5283], ["Si", 0.1653, 0.8331, 0.5287], ["Si", 0.9965, 0.0015, 0.5279], ["Si", 0.1653, 0.333, 0.5189], ["Si", 0.336, 0.6692, 0.5298], ["Si", 0.3296, 0.1634, 0.5293], ["Si", 0.4975, 0.493, 0.53], ["Si", 0.6692, 0.836, 0.5278], ["Si", 0.5011, 0.005, 0.529], ["Si", 0.6759, 0.3399, 0.5287], ["Si", 0.8332, 0.6659, 0.5289], ["Si", 0.8296, 0.1645, 0.527], ["C", 0.1699, 0.6692, 0.5166], ["C", 0.3314, 0.9994, 0.5165], ["C", 0.1659, 0.1657, 0.5155], ["C", 0.334, 0.5009, 0.5162], ["C", 0.501, 0.8357, 0.5168], ["C", 0.4999, 0.3298, 0.5171], ["C", 0.6635, 0.664, 0.5169], ["C", 0.8337, 0.001, 0.515], ["C", 0.6671, 0.1689, 0.5158], ["C", 0.8403, 0.5038, 0.5157], ["C", 0.0001, 0.8359, 0.5166], ["C", 0.9971, 0.3304, 0.5147], ["Si", 0.1674, 0.6682, 0.48], ["Si", 0.3335, 0.9999, 0.48], ["Si", 0.1667, 0.1654, 0.4784], ["Si", 0.3347, 0.5014, 0.4789], ["Si", 0.4998, 0.834, 0.4801], ["Si", 0.5005, 0.3323, 0.4803], ["Si", 0.666, 0.6655, 0.4802], ["Si", 0.8329, 0.9994, 0.4791], ["Si", 0.6661, 0.1666, 0.4797], ["Si", 0.8348, 0.5012, 0.4798], ["Si", 0.9995, 0.8332, 0.4799], ["Si", 0.9981, 0.3326, 0.4782], ["C", 0.1667, 0.5, 0.4674], ["C", 0.3333, 0.8333, 0.4674], ["C", 0.1667, 1.0, 0.4674], ["C", 0.3333, 0.3333, 0.4674], ["C", 0.5, 0.6667, 0.4674], ["C", 0.5, 0.1667, 0.4674], ["C", 0.6667, 0.5, 0.4674], ["C", 0.8333, 0.8333, 0.4674], ["C", 0.6667, 1.0, 0.4674], ["C", 0.8333, 0.3333, 0.4674], ["C", 0.0, 0.6667, 0.4674], ["C", 0.0, 0.1667, 0.4674], ["Si", 0.1667, 0.5, 0.4309], ["Si", 0.3333, 0.8333, 0.4309], ["Si", 0.1667, 1.0, 0.4309], ["Si", 0.3333, 0.3333, 0.4309], ["Si", 0.5, 0.6667, 0.4309], ["Si", 0.5, 0.1667, 0.4309], ["Si", 0.6667, 0.5, 0.4309], ["Si", 0.8333, 0.8333, 0.4309], ["Si", 0.6667, 1.0, 0.4309], ["Si", 0.8333, 0.3333, 0.4309], ["Si", 0.0, 0.6667, 0.4309], ["Si", 0.0, 0.1667, 0.4309], ["C", 0.1667, 0.6667, 0.4188], ["C", 0.3333, 0.0, 0.4188], ["C", 0.1667, 0.1667, 0.4188], ["C", 0.3333, 0.5, 0.4188], ["C", 0.5, 0.8333, 0.4188], ["C", 0.5, 0.3333, 0.4188], ["C", 0.6667, 0.6667, 0.4188], ["C", 0.8333, 0.0, 0.4188], ["C", 0.6667, 0.1667, 0.4188], ["C", 0.8333, 0.5, 0.4188], ["C", 0.0, 0.8333, 0.4188], ["C", 0.0, 0.3333, 0.4188], ["Si", 0.1667, 0.6667, 0.3824], ["Si", 0.3333, 0.0, 0.3824], ["Si", 0.1667, 0.1667, 0.3824], ["Si", 0.3333, 0.5, 0.3824], ["Si", 0.5, 0.8333, 0.3824], ["Si", 0.5, 0.3333, 0.3824], ["Si", 0.6667, 0.6667, 0.3824], ["Si", 0.8333, 0.0, 0.3824], ["Si", 0.6667, 0.1667, 0.3824], ["Si", 0.8333, 0.5, 0.3824], ["Si", 0.0, 0.8333, 0.3824], ["Si", 0.0, 0.3333, 0.3824], ["C", 1.0, 0.5, 0.3704], ["C", 0.1667, 0.8333, 0.3704], ["C", 0.0, 0.0, 0.3704], ["C", 0.1667, 0.3333, 0.3704], ["C", 0.3333, 0.6667, 0.3704], ["C", 0.3333, 0.1667, 0.3704], ["C", 0.5, 0.5, 0.3704], ["C", 0.6667, 0.8333, 0.3704], ["C", 0.5, 1.0, 0.3704], ["C", 0.6667, 0.3333, 0.3704], ["C", 0.8333, 0.6667, 0.3704], ["C", 0.8333, 0.1667, 0.3704], ["Si", 1.0, 0.5, 0.3339], ["Si", 0.1667, 0.8333, 0.3339], ["Si", 0.0, 0.0, 0.3339], ["Si", 0.1667, 0.3333, 0.3339], ["Si", 0.3333, 0.6667, 0.3339], ["Si", 0.3333, 0.1667, 0.3339], ["Si", 0.5, 0.5, 0.3339], ["Si", 0.6667, 0.8333, 0.3339], ["Si", 0.5, 1.0, 0.3339], ["Si", 0.6667, 0.3333, 0.3339], ["Si", 0.8333, 0.6667, 0.3339], ["Si", 0.8333, 0.1667, 0.3339], ["C", 0.1667, 0.6667, 0.3217], ["C", 0.3333, 0.0, 0.3217], ["C", 0.1667, 0.1667, 0.3217], ["C", 0.3333, 0.5, 0.3217], ["C", 0.5, 0.8333, 0.3217], ["C", 0.5, 0.3333, 0.3217], ["C", 0.6667, 0.6667, 0.3217], ["C", 0.8333, 0.0, 0.3217], ["C", 0.6667, 0.1667, 0.3217], ["C", 0.8333, 0.5, 0.3217], ["C", 0.0, 0.8333, 0.3217], ["C", 0.0, 0.3333, 0.3217], ["H", 0.1667, 0.6667, 0.3011], ["H", 0.3333, 0.0, 0.3011], ["H", 0.1667, 0.1667, 0.3011], ["H", 0.3333, 0.5, 0.3011], ["H", 0.5, 0.8333, 0.3011], ["H", 0.5, 0.3333, 0.3011], ["H", 0.6667, 0.6667, 0.3011], ["H", 0.8333, 0.0, 0.3011], ["H", 0.6667, 0.1667, 0.3011], ["H", 0.8333, 0.5, 0.3011], ["H", 0.0, 0.8333, 0.3011], ["H", 0.0, 0.3333, 0.3011], ["Si", 0.9992, 0.5023, 0.9996], ["Si", 0.1673, 0.8293, 0.9984], ["Si", 0.0039, 0.0057, 0.9988], ["Si", 0.1619, 0.3318, 0.0005], ["Si", 0.3326, 0.6671, 0.0004], ["Si", 0.3318, 0.1649, 0.9991], ["Si", 0.4946, 0.4951, 0.9979], ["Si", 0.6674, 0.8353, 0.9994], ["Si", 0.5007, 0.996, 0.999], ["Si", 0.6705, 0.334, 0.9984], ["Si", 0.8278, 0.6652, 0.9974], ["Si", 0.8313, 0.1667, 0.0114], ["C", 0.1656, 0.6653, 0.0124], ["C", 0.3334, 0.9978, 0.0109], ["C", 0.168, 0.1682, 0.0123], ["C", 0.3307, 0.4986, 0.0117], ["C", 0.5004, 0.8324, 0.0122], ["C", 0.5013, 0.332, 0.0108], ["C", 0.6628, 0.6652, 0.0109], ["C", 0.8349, 0.0002, 0.0129], ["C", 0.6634, 0.1651, 0.0129], ["C", 0.8332, 0.5013, 0.0112], ["C", 0.9998, 0.8341, 0.01], ["C", 0.9978, 0.336, 0.0133], ["Si", 0.1661, 0.6668, 0.0484], ["Si", 0.3327, 0.9988, 0.0476], ["Si", 0.1678, 0.1667, 0.0482], ["Si", 0.3337, 0.4997, 0.048], ["Si", 0.4994, 0.8323, 0.0482], ["Si", 0.5005, 0.3338, 0.0475], ["Si", 0.6651, 0.6655, 0.0475], ["Si", 0.8336, 0.9982, 0.0495], ["Si", 0.6642, 0.1663, 0.0495], ["Si", 0.8331, 0.501, 0.0477], ["Si", 0.0005, 0.8334, 0.0472], ["Si", 0.001, 0.3355, 0.0498], ["C", 0.1667, 0.5, 0.0605], ["C", 0.3333, 0.8333, 0.0605], ["C", 0.1667, 1.0, 0.0605], ["C", 0.3333, 0.3333, 0.0605], ["C", 0.5, 0.6667, 0.0605], ["C", 0.5, 0.1667, 0.0605], ["C", 0.6667, 0.5, 0.0605], ["C", 0.8333, 0.8333, 0.0605], ["C", 0.6667, 1.0, 0.0605], ["C", 0.8333, 0.3333, 0.0605], ["C", 0.0, 0.6667, 0.0605], ["C", 0.0, 0.1667, 0.0605], ["Si", 0.1667, 0.5, 0.097], ["Si", 0.3333, 0.8333, 0.097], ["Si", 0.1667, 1.0, 0.097], ["Si", 0.3333, 0.3333, 0.097], ["Si", 0.5, 0.6667, 0.097], ["Si", 0.5, 0.1667, 0.097], ["Si", 0.6667, 0.5, 0.097], ["Si", 0.8333, 0.8333, 0.097], ["Si", 0.6667, 1.0, 0.097], ["Si", 0.8333, 0.3333, 0.097], ["Si", 0.0, 0.6667, 0.097], ["Si", 0.0, 0.1667, 0.097], ["C", 0.1667, 0.6667, 0.1092], ["C", 0.3333, 0.0, 0.1092], ["C", 0.1667, 0.1667, 0.1092], ["C", 0.3333, 0.5, 0.1092], ["C", 0.5, 0.8333, 0.1092], ["C", 0.5, 0.3333, 0.1092], ["C", 0.6667, 0.6667, 0.1092], ["C", 0.8333, 0.0, 0.1092], ["C", 0.6667, 0.1667, 0.1092], ["C", 0.8333, 0.5, 0.1092], ["C", 0.0, 0.8333, 0.1092], ["C", 0.0, 0.3333, 0.1092], ["Si", 0.1667, 0.6667, 0.1455], ["Si", 0.3333, 0.0, 0.1455], ["Si", 0.1667, 0.1667, 0.1455], ["Si", 0.3333, 0.5, 0.1455], ["Si", 0.5, 0.8333, 0.1455], ["Si", 0.5, 0.3333, 0.1455], ["Si", 0.6667, 0.6667, 0.1455], ["Si", 0.8333, 0.0, 0.1455], ["Si", 0.6667, 0.1667, 0.1455], ["Si", 0.8333, 0.5, 0.1455], ["Si", 0.0, 0.8333, 0.1455], ["Si", 0.0, 0.3333, 0.1455], ["C", 1.0, 0.5, 0.1575], ["C", 0.1667, 0.8333, 0.1575], ["C", 0.0, 0.0, 0.1575], ["C", 0.1667, 0.3333, 0.1575], ["C", 0.3333, 0.6667, 0.1575], ["C", 0.3333, 0.1667, 0.1575], ["C", 0.5, 0.5, 0.1575], ["C", 0.6667, 0.8333, 0.1575], ["C", 0.5, 1.0, 0.1575], ["C", 0.6667, 0.3333, 0.1575], ["C", 0.8333, 0.6667, 0.1575], ["C", 0.8333, 0.1667, 0.1575], ["Si", 1.0, 0.5, 0.194], ["Si", 0.1667, 0.8333, 0.194], ["Si", 0.0, 0.0, 0.194], ["Si", 0.1667, 0.3333, 0.194], ["Si", 0.3333, 0.6667, 0.194], ["Si", 0.3333, 0.1667, 0.194], ["Si", 0.5, 0.5, 0.194], ["Si", 0.6667, 0.8333, 0.194], ["Si", 0.5, 1.0, 0.194], ["Si", 0.6667, 0.3333, 0.194], ["Si", 0.8333, 0.6667, 0.194], ["Si", 0.8333, 0.1667, 0.194], ["C", 0.1667, 0.6667, 0.2062], ["C", 0.3333, 0.0, 0.2062], ["C", 0.1667, 0.1667, 0.2062], ["C", 0.3333, 0.5, 0.2062], ["C", 0.5, 0.8333, 0.2062], ["C", 0.5, 0.3333, 0.2062], ["C", 0.6667, 0.6667, 0.2062], ["C", 0.8333, 0.0, 0.2062], ["C", 0.6667, 0.1667, 0.2062], ["C", 0.8333, 0.5, 0.2062], ["C", 0.0, 0.8333, 0.2062], ["C", 0.0, 0.3333, 0.2062], ["H", 0.1667, 0.6667, 0.2268], ["H", 0.3333, 0.0, 0.2268], ["H", 0.1667, 0.1667, 0.2268], ["H", 0.3333, 0.5, 0.2268], ["H", 0.5, 0.8333, 0.2268], ["H", 0.5, 0.3333, 0.2268], ["H", 0.6667, 0.6667, 0.2268], ["H", 0.8333, 0.0, 0.2268], ["H", 0.6667, 0.1667, 0.2268], ["H", 0.8333, 0.5, 0.2268], ["H", 0.0, 0.8333, 0.2268], ["H", 0.0, 0.3333, 0.2268], ["O", 0.1572, 0.8348, 0.5614], ["O", 0.8171, 0.6609, 0.9667], ["O", 0.3434, 0.6605, 0.5609], ["Ba", 0.8518, 0.072, 0.8229], ["Ba", 0.8439, 0.1462, 0.9546], ["O", 0.8745, 0.62, 0.686], ["O", 0.9771, 0.8657, 0.6016], ["O", 0.473, 0.4823, 0.9667], ["O", 0.3309, 0.6766, 0.9689], ["O", 0.3846, 0.7705, 0.6808], ["O", 0.2365, 0.5417, 0.9248], ["O", 0.1035, 0.0467, 0.8949], ["O", 0.3226, 0.1584, 0.9677], ["Ba", 0.152, 0.0327, 0.8004], ["Ti", 0.943, 0.2959, 0.6278], ["O", 0.0122, 0.502, 0.9677], ["O", 0.965, 0.1677, 0.6045], ["O", 0.8829, 0.3511, 0.7728], ["Ba", 0.7445, 0.0579, 0.741], ["Ba", 0.6154, 0.0372, 0.675], ["O", 0.9173, 0.2089, 0.6584], ["Ba", 0.5277, 0.2356, 0.5905], ["Ti", 0.1301, 0.9649, 0.5815], ["O", 0.7005, 0.3594, 0.5592], ["O", 0.0008, 0.8238, 0.7654], ["Ba", 0.1377, 0.8593, 0.8639], ["O", 0.9457, 0.2003, 0.9092], ["O", 0.2692, 0.0141, 0.6085], ["Ba", 0.7065, 0.6856, 0.8482], ["Ti", 0.2995, 0.1367, 0.6385], ["Ti", 0.1631, 0.6336, 0.9473], ["Ba", 0.8833, 0.4754, 0.7249], ["Ba", 0.569, 0.2055, 0.8449], ["Ba", 0.3796, 0.5525, 0.6549], ["O", 0.1753, 0.0086, 0.7185], ["O", 0.6515, 0.6545, 0.6425], ["O", 0.3229, 0.0378, 0.8349], ["O", 0.8161, 0.9545, 0.8692], ["O", 0.3565, 0.3126, 0.6248], ["O", 0.6559, 0.4771, 0.7461], ["Ti", 0.1608, 0.8879, 0.7448], ["Ba", 0.6105, 0.2702, 0.7786], ["O", 0.6853, 0.8632, 0.9686], ["O", 0.6952, 0.9408, 0.6056], ["Ba", 0.944, 0.5695, 0.5908], ["O", 0.0322, 0.4808, 0.5583], ["O", 0.6573, 0.199, 0.7145], ["Ba", 0.3381, 0.6385, 0.7261], ["Ti", 0.8309, 0.0294, 0.5806], ["Ba", 0.4961, 0.1567, 0.9399], ["Ba", 0.2081, 0.3794, 0.5817], ["O", 0.8325, 0.1624, 0.5586], ["O", 0.1405, 0.0541, 0.6586], ["O", 0.1695, 0.8076, 0.9669], ["Ba", 0.6971, 0.692, 0.7056], ["O", 0.1139, 0.4621, 0.6222], ["Ti", 0.0622, 0.3695, 0.77], ["O", 0.8347, 0.6683, 0.5597], ["O", 0.9444, 0.8164, 0.8264], ["Ba", 0.2479, 0.4734, 0.827], ["O", 0.0856, 0.3559, 0.7354], ["O", 0.6369, 0.0908, 0.8116], ["O", 0.5717, 0.8017, 0.7549], ["O", 0.6828, 0.3141, 0.9678], ["O", 0.6815, 0.4417, 0.8186], ["O", 0.7981, 0.3382, 0.6219], ["Ba", 0.4462, 0.2543, 0.7158], ["O", 0.5224, 0.0041, 0.968], ["O", 0.4498, 0.1519, 0.6573], ["O", 0.0927, 0.6821, 0.9184], ["Ba", 0.6813, 0.4441, 0.6558], ["O", 0.9984, 0.0252, 0.9679], ["Ba", 0.4114, 0.8466, 0.5935], ["Ba", 0.054, 0.4689, 0.8896], ["O", 0.5001, 0.0193, 0.5601], ["O", 0.1888, 0.5476, 0.7829], ["Ba", 0.1569, 0.8175, 0.6812], ["Ba", 0.5209, 0.6823, 0.9394], ["Ba", 0.6921, 0.6754, 0.7779], ["O", 0.1546, 0.7327, 0.7285], ["O", 0.3176, 0.9944, 0.7662], ["Ba", 0.4309, 0.8392, 0.7956], ["O", 0.1237, 0.3234, 0.9704], ["O", 0.4366, 0.4678, 0.6954], ["O", 0.9998, 0.0193, 0.5601], ["O", 0.5352, 0.6901, 0.8185], ["Ba", 0.0619, 0.1678, 0.6973], ["Ba", 0.9677, 0.5973, 0.8057], ["Ba", 0.9909, 0.8389, 0.9381], ["O", 0.7994, 0.9691, 0.7], ["Ba", 0.8666, 0.927, 0.643], ["O", 0.4747, 0.4732, 0.5609], ["Ba", 0.6532, 0.6643, 0.5908], ["Ba", 0.2335, 0.2846, 0.9363], ["O", 0.6928, 0.8604, 0.559], ["Ti", 0.9793, 0.1043, 0.8831], ["O", 0.0518, 0.2424, 0.8573], ["O", 0.1221, 0.6062, 0.8446], ["O", 0.076, 0.2401, 0.7917], ["O", 0.2921, 0.1441, 0.5605]]}, "definitions": "The barrier for holes is the channel's valence edge less the insulator's, and that for electrons is the insulator's conduction edge less the channel's. By our own rule, the glass's valence edge passes over one filled level for every 20 anions, which in oxides usually puts it 0.2 to 0.7 eV under the highest, and with nitrogen can put it further. Its conduction edge passes over up to as many empty levels that are spread over fewer than ten atoms.", "run_times": ["r²SCAN and HSE06 on the channel's crystal (8 atoms): 8 s on 16 vCPUs (Intel Xeon).", "melt, quench and vibrations of the glass with PET-MAD, 6 runs (88 atoms): 567 to 1,671 s each on 4 vCPUs (AMD EPYC, Intel Xeon).", "r²SCAN relaxation of the glass in the DFT code, 6 runs (88 atoms): 471 to 1,022 s each on 16 vCPUs (Intel Xeon).", "levels of the glass in the DFT code, once with HSE06 and twice with dielectric-dependent PBE0, 6 runs (88 atoms): 453 to 738 s each on 16 vCPUs (Intel Xeon).", "melt and quench of the insulator on the channel with PET-MAD, 10 runs (268 atoms): 970 to 1,612 s each on 16 vCPUs (AMD EPYC).", "r²SCAN relaxation of the stack in the DFT code, 10 runs (364 atoms): 248 to 932 s each on 16 vCPUs (AMD EPYC, Intel Xeon)."]}